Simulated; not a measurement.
{"title": "Selective deposition: binding and first reactions of BuSH [butanethiol] on bare Ta(110)", "notation": "A star marks what is bound to the surface.", "series": [{"series": "Selective deposition: BuSH [butanethiol] on each surface", "what_changes": "the surface"}, {"series": "Selective deposition: each inhibitor on bare Ta(110)", "what_changes": "the inhibitor"}], "method": {"slab": "The slab was cut from the bulk crystal, with 4 atomic layers. The lowest 2 are held at the bulk's places. For this record DFT relaxed all but the 32 held atoms of the slab's 64 (Ta₆₄), in a periodic cell of 11.41 by 11.41 Å at 109° (1.23 nm²) that is 27.5 Å high.", "dft": "Plane-wave PAW DFT, with a cutoff of 510 eV (around which the plane waves fade out), a 3×3 mesh of k-points shifted from Γ by 0.5 and 0.5 of a step, Gaussian smearing of 0.2 eV and a dipole correction. Each gas is one molecule in a box, at the same cutoff. Structures were converged on r²SCAN+rVV10's own forces, to 0.03 eV/Å unless a doubt says otherwise, by our optimiser, in which a learned potential only chooses the next point. Each energy is then a single point with a search for lower electronic states, magnetic ones included. The values in optB88-vdW, rev-vdW-DF2 and RPBE are such single points on r²SCAN+rVV10's structures, and not those methods' own minima or saddles. RPBE has no dispersion term, so can put a state that dispersion binds, as it does a large adsorbed molecule, far too high.", "search_for_poses": "Poses of the whole molecule were proposed by the learned potential PET-MAD-S 1.6.0 and another learned potential, from 240 starts and by brief heating. DFT relaxed 6 of the lowest. The bound state is the lowest that stayed whole, of those and of the reactions' own starts, and a lower one may exist.", "search_for_reactions": "The sorts of reaction were chosen by rule, from the molecule's groups and the face's sites. Each was searched with the potential PET-MAD (PET-MAD-S 1.6, learned from r²SCAN without spin), with D3(BJ) added, from many docked starts at a few sites of each kind and from the lowest poses, by climbing from half-made bonds and by driving them. DFT followed the likeliest paths of the likeliest sorts, going by their tops and by how firmly their products are held. A product is its own path's, and a lower one may lie at another site. A saddle has a negative curvature in DFT, and was followed down on both sides. No barrier was searched for between the gas, the bound state and a path's own start. A lower path, or another reaction altogether, may exist.", "warnings": "The optimiser's points go through the program's interface for dynamics, which can warn of a trajectory's energy whenever the search jumps to an unrelated structure. A real change of electronic state at a given structure shows against its single point, and is then listed as a doubt.", "states": "All of these are r²SCAN+rVV10's, unless a key names another method. An atom's number is its place in the cell, and a bonded neighbour is any atom within about 1.3 times the sum of the covalent radii, which at a saddle can be a mere contact. Energies count from the surface before the step, with any arriving gas far away. An imaginary wavenumber is from DFT's curvature along a direction that the optimiser's model gave, so its size is a lower limit. Where a molecule has no bound empty level, its LUMO is a state of its box. A d band's centre is taken from 10 eV below the Fermi level to 5 eV above. The dipole is the whole cell's, and is positive where its positive end is on top. Positions are those of the molecule and the atoms that hold it, with the vacuum along +z."}, "known_errors": ["This method's transition states missed our check against measurements: r²SCAN+rVV10 put 18 of 19, mostly of small molecules on silicon and metals, lower against the gas than experiments do, and was off by 0.38 eV on average (76% of their mean size, or 3.7 decades in a rate at 250 °C), and rev-vdW-DF2 by 0.30 eV (59%). A second check judged r²SCAN+rVV10's mean errors by pass marks that we fixed beforehand. Its measurements are mostly of small molecules, and its desorptions mostly of weakly bound ones, near 200 K. The 55 free-energy barriers to desorption from metals were 22% off, mostly too high, which passes, but is no better than guessing one value for all (rev-vdW-DF2 was 30% off, mostly too low, and misses). Without Au and Ag r²SCAN+rVV10's error is 32%, which would miss. The 31 on bare oxides and graphite were 18% off, which passes (rev-vdW-DF2 was 29% off, and misses). The 20 prefactors of desorption were 1.5 decades off, mostly too high, which only just passes, but is no better than guessing one value for all. The 16 free-energy barriers to a first reaction on metals were 26% off, mostly too low, which misses (rev-vdW-DF2 was 26% off, mostly too low, and misses). The 14 free-energy barriers to a layer's decomposition on metals were 51% off, mostly too high, which misses, and is no better than guessing one value for all (rev-vdW-DF2 was 50% off, and misses). The worst was four times too high, in a perfect layer that left its fragments no free site, and 3 more layers gave no value. The 10 chances that a precursor reacts at a collision were 4.2 decades off, too high in 8, which misses, and is no better than guessing one value for all (rev-vdW-DF2 was 4.0 decades off, too high in 8, and misses). About half of those references are our estimates from the dose that saturates a face, whereas the calculation is for its best site. The 12 chances that H₂ or CH₄ reacts at a collision with a metal were 1.6 decades off, too high in 12, which passes (rev-vdW-DF2 was 1.0 decades off, too high in 10, and passes). The 43 full layers' densities were 27% off, which misses. On metals the outcome was right for 42 of 43 molecules that react on heating, and 18 of 27 that leave whole, which misses. Another 5 of its slowest cases hadn't ended. No rate was checked for a precursor of Mo, Ru or Hf, on a native oxide, or for any precursor on a layer.", "In r²SCAN+rVV10, 39 bound states moved by 0.02 eV on average (1% of the binding), and by 0.2 eV at most. The tops of 34 fastest reactions moved by 0.11 eV (11% of the barrier): four were lower by 0.1 to 0.5 eV, and three were higher, the worst by 0.8 and 1.2 eV. Once a slower reaction's top fell by 0.5 eV, which made it the fastest. Both searches share their potentials and their rules for sites, so they can miss the same path.", "Outside the rates, energies are electronic ones, extrapolated to no smearing, with no zero-point, thermal or entropy terms and no spin–orbit coupling. They hold for this slab and coverage, and the slab's size wasn't varied for this case.", "The face is one ideal slab, without steps, defects or impurities other than any that its description names, and it carries one such molecule in each cell.", "These are calculated steps on ideal slabs, and no forecast of whether or where a film grows, even where the methods agree. A rule that we built on such steps called 22 of 50 published cases of selective deposition rightly (44%), where always saying “no selectivity” gets 25."], "binding": {"value": {"quantity": "adsorption energy, which is negative where it binds. With its sign turned it's the barrier to desorption, if none lies in the way of adsorption", "eV": {"r²SCAN+rVV10": -2.08, "optB88-vdW": -1.77, "rev-vdW-DF2": -1.77, "RPBE": -0.79}, "agreement": "The slab's 3 methods with dispersion agree on the sign, and span 0.31 eV, or 15% of r²SCAN+rVV10's value. RPBE, without dispersion, has the same sign as r²SCAN+rVV10."}, "relaxed_poses_above_the_lowest_in_r²SCAN+rVV10_eV": "0.00 (it reacted), 0.01 (it reacted), 1.33 (it reacted), 2.70, 2.73, 2.76. These are the relaxations' own energies, before any search for a lower magnetic state.", "held_by": "2 bonds between its S and the face's Ta", "shortest_distances_Å": {"its S to the face's Ta": 2.5}, "states": {"the surface alone": {"bonded_neighbours_Å": {"Ta49": "10 Ta at 2.78 to 3.29", "Ta52": "10 Ta at 2.78 to 3.29"}, "bader_charges_e": {"Ta49": -0.13, "Ta52": -0.13}, "work_function_eV": 4.98, "d_band_centres_from_the_fermi_level_eV": {"Ta49": 0.65, "Ta52": 0.65}, "dipole_e_Å": 0.04}, "the free molecule": {"bonded_neighbours_Å": {"S69": "H79 1.34, C68 1.82"}, "bader_charges_e": {"S69": 0.0}, "homo_lumo_gap_eV": {"r²SCAN+rVV10": 5.37}}, "the bound molecule": {"bonded_neighbours_Å": {"Ta49": "S69 2.50, 10 Ta at 2.80 to 3.35", "Ta52": "S69 2.51, 10 Ta at 2.80 to 3.34", "S69": "H79 1.36, C68 1.86, Ta49 2.50, Ta52 2.51"}, "bader_charges_e": {"Ta49": 0.16, "Ta52": 0.15, "S69": -0.39, "sum over the atoms from the gas": -0.37}, "work_function_eV": 4.08, "dipole_e_Å": 0.65}}, "vibrations": {"method": "r²SCAN+rVV10, harmonic, with imaginary wavenumbers written as negative", "moving_atoms": "C4H10S", "zero_point_energy_less_the_reactants_eV": 0.02, "wavenumbers_per_cm": [3099, 3079, 3074, 3029, 3013, 3009, 2995, 2982, 2904, 2428, 1494, 1490, 1475, 1433, 1428, 1400, 1380, 1327, 1310, 1283, 1233, 1203, 1109, 1095, 1058, 1011, 978, 885, 870, 781, 723, 594, 535, 474, 319, 273, 246, 240, 214, 135, 96, 87, 52, 34, 16]}, "positions_Å": "Ta49 3.77 5.44 12.94; Ta52 4.79 2.63 12.96; C65 2.04 7.36 17.41; C66 2.95 6.17 17.11; C67 2.16 4.98 16.58; C68 2.98 3.75 16.27; S69 4.27 4.05 14.96; H70 1.30 7.11 18.17; H71 2.62 8.21 17.76; H72 1.51 7.66 16.50; H73 3.50 5.88 18.01; H74 3.69 6.46 16.36; H75 1.38 4.68 17.30; H76 1.62 5.28 15.67; H77 2.38 2.94 15.86; H78 3.53 3.37 17.14; H79 5.25 4.39 15.84"}, "reactions": [{"sort": "scission of its S–H bond", "equation": "BuSH → SBu* + H*, by S–H scission", "reacting_bonds": {"where_the_path's_search_began": "with the molecule's H brought to a Ta atom bonded to ten Ta, and its S to a Ta atom bonded to ten Ta", "bonds_to_break": ["S69–H79"], "pairs_that_the_search_drew_together": ["H79–Ta50", "S69–Ta62"]}, "outcome": "No barrier was found along this path. DFT followed it downhill to the reacted state. It starts 2.00 eV below the reactants apart, with the gas's nearest atom 2.5 Å from one of the surface's. That took a rough scan of the bonds' lengths out of a shallow minimum, which rose by no more than 0.05 eV. The product has a lower form, which a learned potential found and DFT relaxed, and the way to it wasn't calculated. The reaction energy is that form's.", "values": [{"quantity": "reaction energy with all the products on the surface, from the reactants apart", "eV": {"r²SCAN+rVV10": -4.82, "optB88-vdW": -4.13, "rev-vdW-DF2": -4.18, "RPBE": -3.05}, "agreement": "The slab's 3 methods with dispersion agree on the sign, and span 0.69 eV, or 14% of r²SCAN+rVV10's value. RPBE, without dispersion, has the same sign as r²SCAN+rVV10."}], "states": [{"state": "the path's start", "is": "a minimum", "energy_eV": -2.0, "lengths_Å": {"S69–H79": 1.36, "H79–Ta50": 3.41, "S69–Ta62": 2.51}, "bonded_neighbours_Å": {"Ta50": "10 Ta at 2.76 to 3.35", "Ta62": "S69 2.51, 10 Ta at 2.80 to 3.34", "S69": "H79 1.36, C68 1.85, Ta61 2.50, Ta62 2.51", "H79": "S69 1.36"}, "bader_charges_e": {"Ta50": -0.09, "Ta62": 0.15, "S69": -0.39, "H79": -0.02, "sum over the atoms from the gas": -0.34}, "work_function_eV": 4.06, "dipole_e_Å": 0.66, "other_bonds_since_the_reactants": "Ta61–S69 formed"}, {"state": "the path's end", "is": "a minimum", "energy_eV": -4.6, "lengths_Å": {"S69–H79": 2.74, "H79–Ta50": 2.02, "S69–Ta62": 2.65}, "bonded_neighbours_Å": {"Ta50": "H79 2.02, S69 2.44, 9 Ta at 2.77 to 3.27", "Ta62": "S69 2.65, 10 Ta at 2.82 to 3.31", "S69": "C68 1.85, Ta61 2.41, Ta50 2.44, Ta62 2.65, Ta49 2.87", "H79": "Ta54 1.95, Ta50 2.02, Ta49 2.06"}, "bader_charges_e": {"Ta50": 0.31, "Ta62": 0.13, "S69": -0.87, "H79": -0.58, "sum over the atoms from the gas": -1.35}, "work_function_eV": 4.08, "dipole_e_Å": 0.65, "other_bonds_since_the_reactants": "Ta49–S69, Ta49–H79, Ta50–S69, Ta54–H79 and Ta61–S69 formed"}, {"state": "the settled product", "bonded_neighbours_Å": {"Ta50": "S69 2.42, 9 Ta at 2.74 to 3.26", "Ta62": "S69 2.75, 10 Ta at 2.81 to 3.33", "S69": "C68 1.85, Ta61 2.42, Ta50 2.42, Ta49 2.74, Ta62 2.75", "H79": "Ta53 2.00, Ta49 2.03, Ta54 2.04"}, "bader_charges_e": {"Ta50": 0.14, "Ta62": 0.1, "S69": -0.9, "H79": -0.61}, "work_function_eV": 4.12, "dipole_e_Å": 0.63}], "positions_Å": {"the settled product": "Ta49 3.77 5.41 13.00; Ta50 2.93 8.26 12.90; Ta53 6.67 5.32 12.88; Ta54 5.72 8.04 12.92; Ta61 0.84 5.22 12.90; Ta62 -0.01 8.06 12.95; C65 4.78 6.24 17.05; C66 3.81 5.15 16.61; C67 2.34 5.44 16.89; C68 1.83 6.75 16.31; S69 1.88 6.74 14.47; H70 4.62 7.17 16.50; H71 4.67 6.46 18.12; H72 5.81 5.93 16.87; H73 4.07 4.20 17.09; H74 3.94 4.95 15.53; H75 1.72 4.62 16.51; H76 2.17 5.48 17.97; H77 2.41 7.61 16.62; H78 0.78 6.92 16.55; H79 5.31 6.32 13.95"}}, {"sort": "scission of its C–S bond", "equation": "BuSH → SH* + C₄H₉*", "reacting_bonds": {"where_the_path's_search_began": "with the molecule's C brought to a Ta atom bonded to ten Ta, and its S to a Ta atom bonded to ten Ta", "bonds_to_break": ["C68–S69"], "pairs_that_the_search_drew_together": ["C68–Ta64", "S69–Ta52"]}, "outcome": "One saddle was found on the path. The product has a lower form, which a learned potential found and DFT relaxed, and the way to it wasn't calculated. The reaction energy is that form's.", "doubts": ["Some of these results are doubtful; see the notes after them."], "values": [{"quantity": "barrier, from the bound molecule to the highest saddle", "eV": {"r²SCAN+rVV10": 0.45, "optB88-vdW": 0.62, "rev-vdW-DF2": 0.54, "RPBE": 0.82}, "agreement": "The slab's 3 methods with dispersion span 0.17 eV, or 38% of r²SCAN+rVV10's value."}, {"quantity": "energy of the highest saddle, from the reactants apart", "eV": {"r²SCAN+rVV10": -1.63, "optB88-vdW": -1.15, "rev-vdW-DF2": -1.23, "RPBE": 0.03}, "agreement": "The slab's 3 methods with dispersion agree on the sign, and span 0.48 eV, or 29% of r²SCAN+rVV10's value."}, {"quantity": "reaction energy with all the products on the surface, from the reactants apart", "eV": {"r²SCAN+rVV10": -4.33, "optB88-vdW": -3.49, "rev-vdW-DF2": -3.6, "RPBE": -2.28}, "agreement": "The slab's 3 methods with dispersion agree on the sign, and span 0.84 eV, or 19% of r²SCAN+rVV10's value. RPBE, without dispersion, has the same sign as r²SCAN+rVV10."}], "states": [{"state": "the saddle", "is": "a saddle", "energy_eV": -1.63, "lengths_Å": {"C68–S69": 2.2, "C68–Ta64": 2.64, "S69–Ta52": 2.45}, "imaginary_wavenumber_per_cm": 243, "bonded_neighbours_Å": {"Ta52": "S69 2.45, 10 Ta at 2.77 to 3.35", "Ta64": "H77 2.23, S69 2.64, C68 2.64, 10 Ta at 2.82 to 3.47", "C68": "H78 1.09, H77 1.12, C67 1.48, S69 2.20, Ta64 2.64", "S69": "H79 1.37, C68 2.20, Ta49 2.43, Ta52 2.45, Ta64 2.64"}, "bader_charges_e": {"Ta52": 0.19, "Ta64": 0.19, "C68": -0.2, "S69": -0.63, "sum over the atoms from the gas": -0.85}, "work_function_eV": 3.99, "dipole_e_Å": 0.7, "other_bonds_since_the_reactants": "Ta49–S69, Ta61–C67, Ta61–H76 and Ta64–H77 formed"}, {"state": "the settled product", "bonded_neighbours_Å": {"Ta52": "S69 2.77, 10 Ta at 2.81 to 3.33", "Ta64": "H78 2.22, S69 2.42, C68 2.47, 9 Ta at 2.78 to 3.29", "C68": "H78 1.12, H77 1.13, C67 1.53, Ta60 2.34, Ta59 2.46, Ta64 2.47", "S69": "H79 1.37, Ta49 2.42, Ta64 2.42, Ta52 2.77, Ta61 2.78"}, "bader_charges_e": {"Ta52": 0.07, "Ta64": 0.35, "C68": -0.57, "S69": -0.85}, "work_function_eV": 3.94, "dipole_e_Å": 0.74}], "notes_on_the_results": {"doubts": ["Another proposed path, which might be lower, came to nothing in DFT. It reacted in another way first."]}}], "other_sorts_that_were_searched": [{"sort": "scission of one of its C–H bonds", "equation": "BuSH → C₄H₉S* + H*, by C–H scission", "outcome": "The potential ranked it behind those above, so DFT didn't follow it."}], "rates": {"about": "Rates are by transition-state theory, from each named method's energies on r²SCAN+rVV10's structures, with a value for each temperature. The spread is the range of the methods' logarithms. rev-vdW-DF2 and optB88-vdW are close kin, so their agreement shows little. Gases are ideal, with their translation, rigid rotation, symmetry number and spin. Calculated vibrations are r²SCAN+rVV10's harmonic ones, of the whole molecule and of the surface's light atoms that it engages. A small imaginary one counts as real, and any under 50 cm⁻¹ is raised to that. Estimated vibrations come from a rule of ours, which turns a gas's rigid motions into soft vibrations and is fitted to calculated ones, so their prefactors are only typical ones. On 919 calculated states, most of them outside that fit, it misses the free energy's thermal part by 12% on average (about 13-fold in a rate at 280 °C), and by far more with bulky ligands, so it's shifted to match a like calculated state where there is one. Every site is taken to cover 0.2 nm², to match the calculated one, to ignore its neighbours and to trap each molecule that strikes it while it's empty. Desorption follows from that by detailed balance. “At once” marks a constant over kT/h, about 10¹³ s⁻¹, where this theory fails and no spread is given. A reaction's rate is how fast an unreacted site is converted for good, if that were its only reaction. A product can fall back until its by-product leaves, or until a further step uses it up, which is assumed to take a second. Only the time that a site spends unreacted is counted, so a rate can exceed that step's. A reaction with no barrier, whose product lies below the bound molecule, is taken straight from the gas, with no wait as that molecule, so its rate is an upper limit. An H atom that splits off an arriving molecule on a metal is assumed not to return. The rate includes the wait for a molecule, so it can't exceed the collisions, and methods that all reach that limit may still differ on the barrier. Tunnelling, other conformers and a weakly bound molecule's free gliding are left out, so the spread isn't the whole error. These are single steps on an ideal face, and not rates of growth.", "celsius": [150, 250, 350, 450], "gas_pressure_Pa": 10, "log10_collisions_with_a_site_per_second": [4.4, 4.4, 4.3, 4.3], "the_whole_molecule": {"vibrations": "calculated", "entropy_of_adsorption_J_per_mol_K_at_250_C_and_1_bar": -189, "desorption": {"log10_prefactor_per_second_at_250_C": 18.0, "arrhenius_activation_energy_eV_at_250_C": {"r²SCAN+rVV10": 2.0, "rev-vdW-DF2": 1.69, "optB88-vdW": 1.69}, "log10_rate_constant_per_second": {"r²SCAN+rVV10": [-5.8, -1.2, 1.8, 4.0], "rev-vdW-DF2": [-2.2, 1.7, 4.3, 6.2], "optB88-vdW": [-2.1, 1.7, 4.3, 6.2], "spread": [3.7, 2.9, 2.5, 2.2]}}, "log10_share_of_sites_taken_if_it_did_not_react": {"r²SCAN+rVV10": [0.0, 0.0, 0.0, -0.2], "rev-vdW-DF2": [0.0, 0.0, -0.3, -1.9], "optB88-vdW": [0.0, 0.0, -0.3, -1.9], "spread": [0.0, 0.0, 0.3, 1.7]}}, "reactions": [{"equation": "BuSH → SBu* + H*, by S–H scission", "note": "No barrier was found on the path to its product, so its rate is an upper limit.", "vibrations": "calculated", "log10_chance_that_a_colliding_molecule_reacts_before_it_leaves": {"r²SCAN+rVV10": [0.0, 0.0, 0.0, 0.0], "rev-vdW-DF2": [0.0, 0.0, 0.0, 0.0], "optB88-vdW": [0.0, 0.0, 0.0, 0.0], "spread": [0.0, 0.0, 0.0, 0.0]}, "log10_rate_per_site_per_second_if_it_were_the_only_reaction": {"r²SCAN+rVV10": [4.4, 4.4, 4.3, 4.3], "rev-vdW-DF2": [4.4, 4.4, 4.3, 4.3], "optB88-vdW": [4.4, 4.4, 4.3, 4.3], "spread": [0.0, 0.0, 0.0, 0.0]}}, {"equation": "BuSH → SH* + C₄H₉*", "vibrations": "calculated and estimated", "over_its_transition_state_from_the_bound_molecule": {"log10_prefactor_per_second_at_250_C": 12.5, "log10_rate_constant_per_second": {"r²SCAN+rVV10": [6.7, 7.8, 8.5, 9.1], "rev-vdW-DF2": [5.6, 6.9, 7.8, 8.4], "optB88-vdW": [4.7, 6.2, 7.2, 7.9], "spread": [2.0, 1.6, 1.3, 1.2]}}, "log10_rate_per_site_per_second_if_it_were_the_only_reaction": {"r²SCAN+rVV10": [4.4, 4.4, 4.3, 4.3], "rev-vdW-DF2": [4.4, 4.4, 4.3, 4.3], "optB88-vdW": [4.2, 4.4, 4.3, 4.3], "spread": [0.2, 0.0, 0.0, 0.0]}}]}, "run_times": ["placing of the adsorbate's starts, by geometry alone: 4 s on 4 vCPUs (AMD EPYC).", "relaxations with a learned potential, and not DFT, 2 runs (79 atoms): 1 to 40 s each on one shared H100.", "anneals by molecular dynamics, and relaxations with a learned potential, and not DFT, 3 runs (79 atoms): 42 to 73 s each on one shared H100.", "search for poses with the learned potential PET-MAD-S 1.6.0 and D3 (79 atoms): 459 s on 16 vCPUs (Intel Xeon).", "r²SCAN+rVV10 relaxation, with the learned potential PET-MAD choosing the steps, 9 runs (64 to 79 atoms): 301 to 6,040 s each on 16 vCPUs (AMD EPYC, Intel Xeon).", "r²SCAN+rVV10 single point, with a search for lower electronic states, 9 runs (64 to 79 atoms): 1,601 to 2,787 s each on 16 vCPUs (AMD EPYC).", "r²SCAN+rVV10 relaxation of a molecule in the DFT code, with the learned potential PET-MAD choosing the steps (15 atoms): 24 s on 8 vCPUs (AMD EPYC).", "r²SCAN+rVV10 single point of a molecule in the DFT code, with a search for lower electronic states (15 atoms): 36 s on 8 vCPUs (AMD EPYC).", "search for the step's paths with the learned potential PET-MAD and D3(BJ), 3 runs (79 atoms): 1,571 to 2,106 s each on 16 vCPUs (AMD EPYC, Intel Xeon).", "r²SCAN+rVV10 search for saddles and their ends in the DFT code, with the learned potential PET-MAD choosing the steps, 2 runs (79 atoms): 7,485 to 17,773 s each on 32 vCPUs (AMD EPYC, Intel Xeon).", "a run of the DFT code that needed more memory, 5 runs (79 atoms): 398 to 5,949 s each on 16 vCPUs (AMD EPYC, Intel Xeon).", "rev-vdW-DF2 single point, with a search for lower electronic states (79 atoms): 727 s on 32 vCPUs (Intel Xeon).", "optB88-vdW single point, with a search for lower electronic states, 4 runs (64 to 79 atoms): 993 to 2,998 s each on 16 vCPUs (AMD EPYC, Intel Xeon).", "RPBE single point, with a search for lower electronic states, 4 runs (64 to 79 atoms): 557 to 2,188 s each on 16 vCPUs (AMD EPYC, Intel Xeon).", "rev-vdW-DF2 single point of a molecule in the DFT code, with a search for lower electronic states (15 atoms): 18 s on 8 vCPUs (AMD EPYC).", "optB88-vdW single point of a molecule in the DFT code, with a search for lower electronic states (15 atoms): 19 s on 8 vCPUs (AMD EPYC).", "RPBE single point of a molecule in the DFT code, with a search for lower electronic states (15 atoms): 11 s on 8 vCPUs (AMD EPYC).", "rev-vdW-DF2 single point, with a search for lower electronic states, 3 runs (64 to 79 atoms): 881 to 2,434 s each on 16 vCPUs (AMD EPYC, Intel Xeon).", "rev-vdW-DF2 single points on 2 structures in the DFT code, with a search for lower electronic states (79 atoms): 1,335 s on 32 vCPUs (Intel Xeon).", "optB88-vdW single points on 2 structures in the DFT code, with a search for lower electronic states (79 atoms): 1,015 s on 32 vCPUs (AMD EPYC).", "RPBE single points on 2 structures in the DFT code, with a search for lower electronic states (79 atoms): 2,449 s on 16 vCPUs (Intel Xeon).", "rev-vdW-DF2 single points on 3 structures in the DFT code, with a search for lower electronic states (79 atoms): 3,430 s on 32 vCPUs (Intel Xeon).", "optB88-vdW single points on 3 structures in the DFT code, with a search for lower electronic states (79 atoms): 1,115 s on 32 vCPUs (AMD EPYC).", "RPBE single points on 3 structures in the DFT code, with a search for lower electronic states (79 atoms): 6,919 s on 16 vCPUs (Intel Xeon).", "r²SCAN+rVV10 force constants by finite differences in the DFT code, 4 runs (79 atoms): 4,503 to 12,063 s each on 16 vCPUs (AMD EPYC, Intel Xeon).", "r²SCAN+rVV10 force constants by finite differences in the DFT code (15 atoms): 335 s on 8 vCPUs (AMD EPYC)."]}